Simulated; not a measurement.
{"formula": "Ca2BN2F", "space_group": "Pnma", "property": "large polarons", "method": {"name": "r²SCAN, by Fröhlich's model and Feynman's solution of it, from the band masses, the Born charges and the vibrations at Γ", "program": "dft", "known_error": "In our tests on six simple semiconductors and halides, the electrons' coupling lay within 20% of the value that follows from measurements in five (listed by Devreese, arXiv:cond-mat/0004497) and was half of it in CuCl (whose measured phonon we took from memory), and holes, edges of d or f bands and compounds of Pb, Bi or Po weren't tested."}, "notes": ["Masses are in electron masses, at the polar phonons' energy from each band edge, and α is the Fröhlich coupling. The model leaves out short-range forces, which can trap a carrier whatever its α.", "Here k is in the reciprocal vectors of the cell that is given.", "The remaining notes are on the crystal's structure and ground state.", "The gap in r²SCAN is typically 20 to 30% too narrow, by our tests."], "caution": "Some of these results are doubtful; see the notes after them.", "values": {"electron_frohlich_coupling": null, "electron_polaron_binding_meV": null, "electron_polaron_mass_m_e": null, "hole_frohlich_coupling": 3.3, "hole_polaron_binding_meV": 204, "hole_polaron_mass_m_e": 2.7, "mean_longitudinal_polar_phonon_meV": 59}, "structure": {"cell": {"a": 9.151, "b": 3.649, "c": 9.948}, "sites": [["Ca", "4c", 0.0255, 0.25, 0.1568], ["Ca", "4c", 0.1755, 0.25, 0.5261], ["B", "4c", 0.2355, 0.25, 0.8246], ["N", "4c", 0.1533, 0.25, 0.9368], ["N", "4c", 0.3215, 0.25, 0.7178], ["F", "4c", 0.4593, 0.25, 0.105]], "relaxed_in": "r²SCAN", "starting_structure": "a calculated one from the Materials Project"}, "ground_state": {"method": "r²SCAN", "program": "dft", "energy_above_hull_meV_per_atom": 0, "magnetic_order": "none"}, "notes_on_the_results": {"notes": ["ε∞ is 3.47 and ε₀ is 9.80, and 1/ε∞ − 1/ε₀, as a mean over directions, is 0.187. The longitudinal polar modes that screen most lie between 51 and 77 meV.", "Electrons, at Γ: the conductivity mass is 0.51, and α uses ⟨√m⟩² = 0.51. Summed over the polar modes, α is 2.05, and with a mean phonon of 59 meV the length √(ħ/2mω) is 11.3 Å. The polaron is bound by 125 meV, and its mass is 0.75. None of these numbers for the electrons counts as a value, since in r²SCAN another valley at a point near k = (0, 0.5, 0.5), or a flat stretch of the band, lies within 0.05 eV of their edge, and the model leaves that out.", "Holes, at Γ: the conductivity mass is 1.3, and α uses ⟨√m⟩² = 1.3. Summed over the polar modes, α is 3.30, and with a mean phonon of 59 meV the length √(ħ/2mω) is 7.0 Å. The polaron is bound by 204 meV, and its mass is 2.7."]}, "run_times": {"this_property": ["r²SCAN DFPT Γ-point phonons, permittivity and Born charges with their ground state (24 atoms, 32 k-points, 32-point k-mesh for the density and further k-points of its own for the field's response): 36 s on 16 vCPUs (AMD EPYC).", "r²SCAN single point with band energies (24 atoms, 32 k-points, bands at 56 k-points): 14 s on 16 vCPUs (AMD EPYC).", "r²SCAN single point with band energies, 2 runs (24 atoms, 32 k-points, bands at 11 k-points): 13 to 14 s each on 4 vCPUs (AMD EPYC).", "Together these used 15 vCPU-minutes."]}}